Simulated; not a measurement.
{"formula": "Sr2Ru3O10", "space_group": "P-1", "property": "a calculation that gave no result", "of": {"calculation": "a search for hops in a learned potential", "settings": {"ion": "O", "by": "interstitial"}}, "method": {"name": "a search for hops in a learned potential, for the crystal as relaxed in r²SCAN", "program": "UPET 0.3.1, and the DFT code"}, "notes": ["The remaining notes are on the crystal's structure and ground state.", "r²SCAN can choose the wrong magnetic order, or give one to a crystal that really has none."], "caution": "The crystal's structure or ground state is in some doubt; see the notes after the results.", "structure": {"cell": {"a": 5.873, "b": 6.189, "c": 6.404, "alpha": 75.55, "beta": 89.76, "gamma": 62.93}, "sites": [["Sr", "2i", 0.3212, 0.3408, 0.8521], ["Ru", "1a", 0, 0, 0], ["Ru", "2i", 0.2526, 0.9963, 0.5001], ["O", "2i", 0.111, 0.7606, 0.5565], ["O", "2i", 0.1432, 0.6638, 0.0792], ["O", "2i", 0.2589, 0.9995, 0.1971], ["O", "2i", 0.2712, 0.9742, 0.8085], ["O", "2i", 0.3811, 0.2419, 0.4622]], "relaxed_in": "r²SCAN", "starting_structure": "a calculated one from the Materials Project"}, "ground_state": {"method": "r²SCAN", "program": "dft", "energy_above_hull_meV_per_atom": 80, "magnetic_order": "antiferromagnetic"}, "notes_on_the_results": {"notes": ["No barrier is given for interstitial O, since the search in the learned potential failed to reach the saddle of a hop that may decide the barrier. So DFT had no sound path to calculate. The search ran in the learned potential PET-OMat, in a supercell of 60 atoms that repeats every 8.7 Å, with the crystal's lattice held. The interstitial and its saddles were then relaxed again in a cell of 300 atoms (16.2 Å), whose energies are given. The potential has no notion of charge. In PET-OMat the perfect supercell is slightly unstable: relaxed from small random shifts, its atoms end up to 0.36 Å from their sites, and its energy falls by 3.7 meV per atom, or 0.22 eV in all. The hops are those of the distorted supercell, with one of each kind standing for the rest. The interstitial can rest in several forms. Form A is a pair of O atoms 2.06 Å apart that share one O5 site. Form B, which is 0.22 eV higher, is at (0.21, 0.33, 0.42), with 1 Ru at 1.90 Å and 1 O at 1.45 Å. Form C, which is 0.36 eV higher, is at (0.38, 0.51, 0.10), with 1 O at 1.37 Å. Form D, which is 0.38 eV higher, is at (0.10, 0.51, 0.10), with 1 O at 1.37 Å. Form F, which is 0.57 eV higher, is at (0.23, 0.66, 0.19), with 1 Ru at 1.98 Å and 1 O at 1.40 Å. Form G, which is 0.58 eV higher, is at (0.09, 0.67, 0.19), with 1 Ru at 1.98 Å and 1 O at 1.39 Å. Form H, which is 0.71 eV higher, is at (0.50, 0.29, 0.27), with 1 Ru at 1.99 Å and 1 O at 1.41 Å. Form E is 0.52 eV higher. Energies are counted from the interstitial's lowest form. The interstitial's lowest hops are one from form A to form B, of 0.99 Å along [210], with its saddle at 0.22 eV; one from form D to form F, in which 2 atoms move together, by 1.07 and 0.88 Å, at 0.64 eV; one from form C to form G, in which 2 atoms move together, by 1.24 and 0.76 Å, at 0.64 eV; one from form C to form D, in which 2 atoms move together, by 1.24 and 1.07 Å, at 0.87 eV; one from form D to form G, in which 2 atoms move together, by 1.07 and 0.76 Å, at 0.90 eV. Of 80 candidate hops, 12 were followed to a saddle. As the potential relaxes them, without DFT, the hops that it followed to a saddle cross the crystal along b at 1.66 eV, which is at best an upper limit. That figure doesn't count as a value. Halfway along, and roughly relaxed by the potential in the smaller cell, 2 hops whose saddles weren't reached lie at 0.36 eV (though its saddle is probably over 0.45) and 0.43 eV. The search broke down there, so that is no result. Their bands had their highest images at 5.20 eV and 13.75 eV when given up, which is no result either. Every barrier, place, length and energy here, but the perfect crystal's, comes from structures that the learned potential relaxed and DFT didn't. Fixed settings of the search for hops, unless a run says otherwise: BFGS relaxes the defect's forms to 0.015 eV/Å or for 150 steps, whichever comes first. Each hop is first relaxed halfway along, in up to 5 of the roomiest ways past the atoms in between. Only hops that may bear on a barrier, and a few more, get a band, by one of those ways. Another way gets one only if its middle lies below that band's top, so a lower way can be missed. A band starts with 5 to 9 images between its ends, and has springs of 1 eV/Å² and the improved tangent. FIRE moves it to 0.3 eV/Å or for 25 steps, and then, with its top image climbing and looser limits for the others, to 0.04 eV/Å or for 80 steps. A band that passes a resting place is split there. A top image that hasn't settled is then moved on its own, by BFGS. A hop is given up if its ends relax to other places, if over 0.12 eV/Å is left on its top image, or if an atom jumps over 2.2 Å between images. In a larger cell BFGS relaxes each form and saddle to 0.01 eV/Å or for 110 steps, with a saddle kept from moving along its band. Any band still running 120 minutes into the search is stopped, and so is any relaxation at 180 minutes. Within one search, any second potential only recalculates the energies, with no atom moved, and its figures aren't given here.", "The remaining notes are on the crystal's structure and ground state.", "The crystal's relaxation began in space group C2/m with 15 atoms in the primitive cell, and didn't keep that symmetry.", "Without a U, the gap in r²SCAN of a compound with moments on an open d shell can be several times too narrow.", "The ground state leaves out spin–orbit coupling, which is strong on Ru, and can change or remove the moments, and with them the order and any gap."]}, "run_times": {"this_calculation": ["The learned potential PET-OMat, relaxations and nudged elastic bands for an interstitial's hops, then single points of the smaller cell in MACE-MPA-0 (61 atoms, at least 12 paths, minima and saddles relaxed again with 301 atoms): 79 min on 16 vCPUs (Intel Xeon)."]}}